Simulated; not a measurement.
{"formula": "Ag3PaF8", "space_group": "I4/mmm", "property": "refractive index and optical absorption", "method": {"name": "r²SCAN by independent particles, moved to HSE06's gap, without excitons, local fields, phonons or spin–orbit coupling", "program": "dft", "known_error": "In our tests on 54 crystals with direct gaps over 1.2 eV, it missed the refractive index measured below the gap by 3% on average, while Abbe numbers were about a quarter too high, and absorption near the edge was often only half the measured."}, "notes": ["If p, d or f levels of Pa form a band edge, spin–orbit coupling mixes them, which can brighten a weak or forbidden transition, though not one that parity forbids. r²SCAN misplaces the f levels of Pa, so the transitions from or to them are unreliable.", "The onsets share the error of HSE06's gap. In our three tests on gaps that end in an empty f level, HSE06 without spin–orbit coupling lay 0 to 1.1 eV above the measured optical gap.", "The remaining notes are on the crystal's structure and ground state.", "Few compounds of Pa have been made, so a missing competing phase is likelier than usual.", "Where empty 5f levels set the gap, that in r²SCAN can be far narrower than a hybrid functional's, and we haven't tested it against measurement.", "With spin–orbit coupling a gap in r²SCAN is usually too narrow, so it needn't be nearer the real one than the gap without."], "caution": "Some of these results are doubtful; see the notes after them.", "structure": {"cell": {"a": 5.664, "c": 11.296}, "sites": [["Ag", "2a", 0, 0, 0], ["Ag", "4d", 0, 0.5, 0.25], ["Pa", "2b", 0, 0, 0.5], ["F", "16m", 0.2259, 0.2259, 0.3868]], "relaxed_in": "r²SCAN", "starting_structure": "a guess, made by putting other elements into another crystal's structure, and relaxing or resizing it with learned potentials"}, "values": {"refractive_index_at_long_wavelengths": 1.68, "electronic_permittivity": 2.81, "refractive_index_at_589_nm": 1.71, "birefringence_at_long_wavelengths": 0.0, "birefringence_at_589_nm": 0.001, "abbe_number": 30, "onset_of_direct_absorption_at_1_per_μm_eV": 4.14, "onset_above_band_gap_eV": 0.04, "onset_of_direct_absorption_at_10_per_μm_eV": 4.19, "direct_absorption_at_589_nm_per_μm": 0, "efficiency_of_an_ideal_solar_cell_0.5_μm_thick_by_direct_absorption_percent": 0.0}, "ground_state": {"method": "r²SCAN", "program": "dft", "energy_above_hull_meV_per_atom": 2, "magnetic_order": "none"}, "notes_on_the_results": {"notes": ["Every transition is moved up by 1.65 eV, which makes the least direct gap 4.10 eV, as in HSE06. That is also its band gap.", "The transition across r²SCAN's least direct gap, at Γ, is forbidden or nearly so: its Kane energy 2|p|²/m is under 0.01 eV. No transition at that point up to 3.0 eV higher has a mean Kane energy of 1 eV. But absorption is strong just above that gap, so the transition across the least direct gap doesn't describe the edge.", "The polarisations' onsets lie close together: their spread, from where one reaches 1 per μm to where all do, is 0.05 eV.", "Up to 11 eV, the mean ε₂, smoothed by 0.1 eV, has 5 peaks, of which the lowest in energy and the most prominent are 2.2 at 4.3 eV, 2.5 at 7.9 eV, 2.3 at 9.0 eV and 2.6 at 10.7 eV.", "Spin–orbit coupling, which is left out, narrows the least direct gap by 0.25 eV, and may move the onsets by as much."]}, "run_times": {"this_property": ["HSE06 single point with band energies (12 atoms, 75 k-points, bands at 5 k-points): 47 s on 16 vCPUs (Intel Xeon).", "r²SCAN single point with independent-particle optics (12 atoms, 5×5×5 k-mesh, 114 bands, k·p interpolation between the k-points): 61 s on 4 vCPUs (Intel Xeon).", "r²SCAN single point with independent-particle optics (12 atoms, 5×5×5 k-mesh, 1 k-point for the optics, 30 empty bands): 22 s on 4 vCPUs (Intel Xeon).", "Together these used 18 vCPU-minutes."]}}